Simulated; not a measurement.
{"material": "amorphous Sc₀.₈Nd₀.₂O₁.₂₉N₀.₁₄ on 4H-SiC", "family": "amorphous insulators on GaN and silicon carbide", "design": {"channel": "4H-SiC", "host": "Sc", "guest": "Nd", "share": 0.2, "nitrogen": 0.1}, "what": "one periodic stack of amorphous Sc₀.₈Nd₀.₂O₁.₂₉N₀.₁₄ and 4H-SiC(0001), with two interfaces", "formula": "Nd8Sc33C120H24N7O63Si120", "method": "Quenched from the melt with the learned potential PET-MAD, and partly relaxed in r²SCAN (our DFT code) with the channel's inner planes held. The barriers use this stack's line-up, HSE06 edges for the channel, and dielectric-dependent PBE0 edges for the vibrating glass. The channel is two mirrored halves, whose backs are capped with hydrogen and face each other across a gap.", "check_against_measurements": {"summary": "Barriers for holes were compared with 18 photoemission values from three groups, mostly of simple oxides on GaN. A change of insulator within one group's values was 0.63 eV off, against 1.03 eV for predicting no change, but among the metal oxides alone it was hardly better than predicting no change. Barriers for electrons failed the same check (1.6 eV off, no better than no change), and oxynitrides, the interface's own dipole and the other properties are unchecked.", "properties": {"barrier for holes": {"bar": "missed, with an error in a change of 0.63 eV, where 0.5 was allowed and predicting no change gives 1.03", "least_change_taken_as_resolved": "0.65 eV"}}, "failed": {"barrier for electrons": "an error in a change of 1.63 eV, against a bar of 0.50 and 1.60 for predicting no change"}}, "known_limit": "Against 12 measured cases on GaN and SiC, ten of this method's conduction edges were within about 0.8 eV, as often high as low. MgO's was about 3 eV too low, and that of an oxide of Al and Ti 1.5 eV too high. So a change in the barrier for electrons between insulators was no better than predicting none. Where our DFT code holds a lanthanide's 4f shell in the core, it uses pslibrary's PAW files with an added f projector. That projector was set by agreement with VASP, so a repeat in VASP isn't wholly independent.", "caveats": ["The learned potential treated Nd as La. DFT has Nd with its 4f shell in the core, so the edges leave out any 4f levels.", "By our own rule, a cell is partly crystallised if its cations' strongest Bragg peak is over half a perfect crystal's. Glassy ones have 0.15 to 0.4 of it, and some lie between.", "The hybrid's gaps of these glasses can miss those of real films by about 2 eV either way. Silica's is 9.9 eV against a measured 8.9 (Afanas'ev and Stesmans, 2000), and MgO's barriers on GaN are 2.3 eV for holes and 0.1 for electrons, against a measured 1.2 and 2.8 (Supardan and colleagues, 2019)."], "quench_ps": 13.8, "partly_crystallised": false, "strongest_bragg_peak_of_the_cations": 0.277, "barriers_ev": {"electrons": 0.592, "holes": 1.056}, "r2scan_gap_at_one_k_point_ev": 1.352, "largest_force_left_ev_angstrom": 0.047, "structure_from_learned_potential": {"lattice_angstrom": [[9.228, 5.328, 0.0], [-9.228, 5.328, 0.0], [0.0, 0.0, 45.563]], "sites_fractional": [["Si", 0.0126, 0.5036, 0.6012], ["Si", 0.1687, 0.8359, 0.6022], ["Si", 0.0002, 0.001, 0.6056], ["Si", 0.1685, 0.3325, 0.5988], ["Si", 0.3391, 0.6745, 0.6008], ["Si", 0.336, 0.1651, 0.6013], ["Si", 0.5022, 0.5009, 0.6017], ["Si", 0.6717, 0.8346, 0.6022], ["Si", 0.5021, 0.0013, 0.6013], ["Si", 0.6635, 0.332, 0.6012], ["Si", 0.8368, 0.6666, 0.6027], ["Si", 0.8356, 0.1701, 0.6039], ["C", 0.1719, 0.6719, 0.5871], ["C", 0.3352, 0.9996, 0.5871], ["C", 0.1681, 0.1648, 0.5883], ["C", 0.336, 0.5034, 0.5878], ["C", 0.5064, 0.8369, 0.5872], ["C", 0.4995, 0.3344, 0.5869], ["C", 0.6699, 0.6667, 0.5881], ["C", 0.836, 0.0033, 0.5891], ["C", 0.6687, 0.168, 0.5881], ["C", 0.8378, 0.4995, 0.5889], ["C", 0.0008, 0.8343, 0.5886], ["C", 0.0017, 0.3328, 0.5872], ["Si", 0.1674, 0.668, 0.5461], ["Si", 0.3334, 0.9997, 0.5462], ["Si", 0.1662, 0.1658, 0.5466], ["Si", 0.3335, 0.5002, 0.5461], ["Si", 0.5014, 0.8343, 0.5462], ["Si", 0.4998, 0.3335, 0.546], ["Si", 0.6676, 0.6669, 0.5466], ["Si", 0.8339, 0.0007, 0.5473], ["Si", 0.6672, 0.1666, 0.5466], ["Si", 0.8343, 0.5002, 0.5469], ["Si", 0.9998, 0.8337, 0.5471], ["Si", 0.9999, 0.3326, 0.5461], ["C", 0.1667, 0.5, 0.5325], ["C", 0.3333, 0.8333, 0.5325], ["C", 0.1667, 1.0, 0.5325], ["C", 0.3333, 0.3333, 0.5325], ["C", 0.5, 0.6667, 0.5325], ["C", 0.5, 0.1667, 0.5325], ["C", 0.6667, 0.5, 0.5325], ["C", 0.8333, 0.8333, 0.5325], ["C", 0.6667, 1.0, 0.5325], ["C", 0.8333, 0.3333, 0.5325], ["C", 0.0, 0.6667, 0.5325], ["C", 0.0, 0.1667, 0.5325], ["Si", 0.1667, 0.5, 0.4909], ["Si", 0.3333, 0.8333, 0.4909], ["Si", 0.1667, 1.0, 0.4909], ["Si", 0.3333, 0.3333, 0.4909], ["Si", 0.5, 0.6667, 0.4909], ["Si", 0.5, 0.1667, 0.4909], ["Si", 0.6667, 0.5, 0.4909], ["Si", 0.8333, 0.8333, 0.4909], ["Si", 0.6667, 1.0, 0.4909], ["Si", 0.8333, 0.3333, 0.4909], ["Si", 0.0, 0.6667, 0.4909], ["Si", 0.0, 0.1667, 0.4909], ["C", 0.1667, 0.6667, 0.4771], ["C", 0.3333, 0.0, 0.4771], ["C", 0.1667, 0.1667, 0.4771], ["C", 0.3333, 0.5, 0.4771], ["C", 0.5, 0.8333, 0.4771], ["C", 0.5, 0.3333, 0.4771], ["C", 0.6667, 0.6667, 0.4771], ["C", 0.8333, 0.0, 0.4771], ["C", 0.6667, 0.1667, 0.4771], ["C", 0.8333, 0.5, 0.4771], ["C", 0.0, 0.8333, 0.4771], ["C", 0.0, 0.3333, 0.4771], ["Si", 0.1667, 0.6667, 0.4357], ["Si", 0.3333, 0.0, 0.4357], ["Si", 0.1667, 0.1667, 0.4357], ["Si", 0.3333, 0.5, 0.4357], ["Si", 0.5, 0.8333, 0.4357], ["Si", 0.5, 0.3333, 0.4357], ["Si", 0.6667, 0.6667, 0.4357], ["Si", 0.8333, 0.0, 0.4357], ["Si", 0.6667, 0.1667, 0.4357], ["Si", 0.8333, 0.5, 0.4357], ["Si", 0.0, 0.8333, 0.4357], ["Si", 0.0, 0.3333, 0.4357], ["C", 1.0, 0.5, 0.422], ["C", 0.1667, 0.8333, 0.422], ["C", 0.0, 0.0, 0.422], ["C", 0.1667, 0.3333, 0.422], ["C", 0.3333, 0.6667, 0.422], ["C", 0.3333, 0.1667, 0.422], ["C", 0.5, 0.5, 0.422], ["C", 0.6667, 0.8333, 0.422], ["C", 0.5, 1.0, 0.422], ["C", 0.6667, 0.3333, 0.422], ["C", 0.8333, 0.6667, 0.422], ["C", 0.8333, 0.1667, 0.422], ["Si", 1.0, 0.5, 0.3804], ["Si", 0.1667, 0.8333, 0.3804], ["Si", 0.0, 0.0, 0.3804], ["Si", 0.1667, 0.3333, 0.3804], ["Si", 0.3333, 0.6667, 0.3804], ["Si", 0.3333, 0.1667, 0.3804], ["Si", 0.5, 0.5, 0.3804], ["Si", 0.6667, 0.8333, 0.3804], ["Si", 0.5, 1.0, 0.3804], ["Si", 0.6667, 0.3333, 0.3804], ["Si", 0.8333, 0.6667, 0.3804], ["Si", 0.8333, 0.1667, 0.3804], ["C", 0.1667, 0.6667, 0.3666], ["C", 0.3333, 0.0, 0.3666], ["C", 0.1667, 0.1667, 0.3666], ["C", 0.3333, 0.5, 0.3666], ["C", 0.5, 0.8333, 0.3666], ["C", 0.5, 0.3333, 0.3666], ["C", 0.6667, 0.6667, 0.3666], ["C", 0.8333, 0.0, 0.3666], ["C", 0.6667, 0.1667, 0.3666], ["C", 0.8333, 0.5, 0.3666], ["C", 0.0, 0.8333, 0.3666], ["C", 0.0, 0.3333, 0.3666], ["H", 0.1667, 0.6667, 0.3431], ["H", 0.3333, 0.0, 0.3431], ["H", 0.1667, 0.1667, 0.3431], ["H", 0.3333, 0.5, 0.3431], ["H", 0.5, 0.8333, 0.3431], ["H", 0.5, 0.3333, 0.3431], ["H", 0.6667, 0.6667, 0.3431], ["H", 0.8333, 0.0, 0.3431], ["H", 0.6667, 0.1667, 0.3431], ["H", 0.8333, 0.5, 0.3431], ["H", 0.0, 0.8333, 0.3431], ["H", 0.0, 0.3333, 0.3431], ["Si", 0.997, 0.5034, 0.9982], ["Si", 0.1643, 0.833, 0.9978], ["Si", 0.0004, 0.0004, 0.0001], ["Si", 0.1677, 0.3346, 0.0016], ["Si", 0.3274, 0.6612, 0.9972], ["Si", 0.3276, 0.164, 0.0011], ["Si", 0.4961, 0.4976, 0.0012], ["Si", 0.66, 0.8321, 0.9985], ["Si", 0.4971, 0.9985, 0.9993], ["Si", 0.6675, 0.3362, 0.9994], ["Si", 0.8292, 0.6708, 0.9974], ["Si", 0.8329, 0.1674, 0.0079], ["C", 0.1633, 0.6653, 0.0129], ["C", 0.3319, 0.9994, 0.0136], ["C", 0.1633, 0.1665, 0.0149], ["C", 0.3316, 0.5001, 0.0144], ["C", 0.4952, 0.8316, 0.013], ["C", 0.499, 0.3309, 0.0139], ["C", 0.6634, 0.6679, 0.0135], ["C", 0.8308, 0.9987, 0.0131], ["C", 0.6652, 0.1674, 0.0133], ["C", 0.8316, 0.5028, 0.0126], ["C", 0.9977, 0.8335, 0.0133], ["C", 0.999, 0.3364, 0.0137], ["Si", 0.1661, 0.6668, 0.0543], ["Si", 0.3326, 0.9989, 0.0549], ["Si", 0.1665, 0.1663, 0.0558], ["Si", 0.3335, 0.5008, 0.0554], ["Si", 0.4981, 0.8319, 0.0545], ["Si", 0.5002, 0.3332, 0.0553], ["Si", 0.6662, 0.667, 0.0548], ["Si", 0.8327, 0.9986, 0.0558], ["Si", 0.6655, 0.1667, 0.0559], ["Si", 0.8335, 0.5018, 0.0545], ["Si", 0.9999, 0.8328, 0.0546], ["Si", 0.0006, 0.3351, 0.056], ["C", 0.1667, 0.5, 0.069], ["C", 0.3333, 0.8333, 0.069], ["C", 0.1667, 1.0, 0.069], ["C", 0.3333, 0.3333, 0.069], ["C", 0.5, 0.6667, 0.069], ["C", 0.5, 0.1667, 0.069], ["C", 0.6667, 0.5, 0.069], ["C", 0.8333, 0.8333, 0.069], ["C", 0.6667, 1.0, 0.069], ["C", 0.8333, 0.3333, 0.069], ["C", 0.0, 0.6667, 0.069], ["C", 0.0, 0.1667, 0.069], ["Si", 0.1667, 0.5, 0.1105], ["Si", 0.3333, 0.8333, 0.1105], ["Si", 0.1667, 1.0, 0.1105], ["Si", 0.3333, 0.3333, 0.1105], ["Si", 0.5, 0.6667, 0.1105], ["Si", 0.5, 0.1667, 0.1105], ["Si", 0.6667, 0.5, 0.1105], ["Si", 0.8333, 0.8333, 0.1105], ["Si", 0.6667, 1.0, 0.1105], ["Si", 0.8333, 0.3333, 0.1105], ["Si", 0.0, 0.6667, 0.1105], ["Si", 0.0, 0.1667, 0.1105], ["C", 0.1667, 0.6667, 0.1244], ["C", 0.3333, 0.0, 0.1244], ["C", 0.1667, 0.1667, 0.1244], ["C", 0.3333, 0.5, 0.1244], ["C", 0.5, 0.8333, 0.1244], ["C", 0.5, 0.3333, 0.1244], ["C", 0.6667, 0.6667, 0.1244], ["C", 0.8333, 0.0, 0.1244], ["C", 0.6667, 0.1667, 0.1244], ["C", 0.8333, 0.5, 0.1244], ["C", 0.0, 0.8333, 0.1244], ["C", 0.0, 0.3333, 0.1244], ["Si", 0.1667, 0.6667, 0.1658], ["Si", 0.3333, 0.0, 0.1658], ["Si", 0.1667, 0.1667, 0.1658], ["Si", 0.3333, 0.5, 0.1658], ["Si", 0.5, 0.8333, 0.1658], ["Si", 0.5, 0.3333, 0.1658], ["Si", 0.6667, 0.6667, 0.1658], ["Si", 0.8333, 0.0, 0.1658], ["Si", 0.6667, 0.1667, 0.1658], ["Si", 0.8333, 0.5, 0.1658], ["Si", 0.0, 0.8333, 0.1658], ["Si", 0.0, 0.3333, 0.1658], ["C", 1.0, 0.5, 0.1795], ["C", 0.1667, 0.8333, 0.1795], ["C", 0.0, 0.0, 0.1795], ["C", 0.1667, 0.3333, 0.1795], ["C", 0.3333, 0.6667, 0.1795], ["C", 0.3333, 0.1667, 0.1795], ["C", 0.5, 0.5, 0.1795], ["C", 0.6667, 0.8333, 0.1795], ["C", 0.5, 1.0, 0.1795], ["C", 0.6667, 0.3333, 0.1795], ["C", 0.8333, 0.6667, 0.1795], ["C", 0.8333, 0.1667, 0.1795], ["Si", 1.0, 0.5, 0.221], ["Si", 0.1667, 0.8333, 0.221], ["Si", 0.0, 0.0, 0.221], ["Si", 0.1667, 0.3333, 0.221], ["Si", 0.3333, 0.6667, 0.221], ["Si", 0.3333, 0.1667, 0.221], ["Si", 0.5, 0.5, 0.221], ["Si", 0.6667, 0.8333, 0.221], ["Si", 0.5, 1.0, 0.221], ["Si", 0.6667, 0.3333, 0.221], ["Si", 0.8333, 0.6667, 0.221], ["Si", 0.8333, 0.1667, 0.221], ["C", 0.1667, 0.6667, 0.2349], ["C", 0.3333, 0.0, 0.2349], ["C", 0.1667, 0.1667, 0.2349], ["C", 0.3333, 0.5, 0.2349], ["C", 0.5, 0.8333, 0.2349], ["C", 0.5, 0.3333, 0.2349], ["C", 0.6667, 0.6667, 0.2349], ["C", 0.8333, 0.0, 0.2349], ["C", 0.6667, 0.1667, 0.2349], ["C", 0.8333, 0.5, 0.2349], ["C", 0.0, 0.8333, 0.2349], ["C", 0.0, 0.3333, 0.2349], ["H", 0.1667, 0.6667, 0.2584], ["H", 0.3333, 0.0, 0.2584], ["H", 0.1667, 0.1667, 0.2584], ["H", 0.3333, 0.5, 0.2584], ["H", 0.5, 0.8333, 0.2584], ["H", 0.5, 0.3333, 0.2584], ["H", 0.6667, 0.6667, 0.2584], ["H", 0.8333, 0.0, 0.2584], ["H", 0.6667, 0.1667, 0.2584], ["H", 0.8333, 0.5, 0.2584], ["H", 0.0, 0.8333, 0.2584], ["H", 0.0, 0.3333, 0.2584], ["O", 0.7655, 0.2918, 0.7117], ["O", 0.3142, 0.1704, 0.9655], ["Sc", 0.4972, 0.4577, 0.8858], ["O", 0.6683, 0.9692, 0.698], ["Sc", 0.4862, 0.3042, 0.9409], ["N", 0.8223, 0.6766, 0.9599], ["Sc", 0.5727, 0.074, 0.7163], ["Sc", 0.022, 0.1899, 0.7717], ["Sc", 0.4609, 0.8221, 0.7974], ["N", 0.9984, 0.002, 0.6423], ["O", 0.4404, 0.899, 0.9029], ["Nd", 0.9088, 0.0884, 0.6805], ["O", 0.9968, 0.3745, 0.7669], ["O", 0.6689, 0.8259, 0.6383], ["N", 0.0817, 0.0076, 0.9035], ["Sc", 0.8145, 0.0285, 0.832], ["Sc", 0.2001, 0.534, 0.7812], ["O", 0.8121, 0.476, 0.7563], ["O", 0.2109, 0.3468, 0.7912], ["Sc", 0.6957, 0.7033, 0.8253], ["O", 0.384, 0.2799, 0.8555], ["Sc", 0.9729, 0.1143, 0.8847], ["O", 0.8507, 0.8713, 0.8511], ["O", 0.2557, 0.6702, 0.8174], ["O", 0.0045, 0.008, 0.9643], ["O", 0.178, 0.5736, 0.8948], ["Sc", 0.618, 0.6569, 0.9403], ["O", 0.0336, 0.3783, 0.6938], ["O", 0.0363, 0.1793, 0.8443], ["O", 0.4834, 0.9167, 0.7573], ["Sc", 0.8269, 0.5135, 0.934], ["Sc", 0.4185, 0.4187, 0.778], ["O", 0.217, 0.619, 0.74], ["N", 0.3144, 0.6475, 0.9599], ["Sc", 0.8562, 0.5878, 0.7935], ["O", 0.1655, 0.9552, 0.694], ["O", 0.0364, 0.2605, 0.9153], ["O", 0.6459, 0.3292, 0.6365], ["O", 0.5003, 0.499, 0.6376], ["Nd", 0.4878, 0.7362, 0.7293], ["O", 0.1704, 0.8435, 0.6379], ["O", 0.0589, 0.0431, 0.7916], ["O", 0.4926, 0.4861, 0.9654], ["O", 0.2849, 0.2967, 0.6831], ["O", 0.6557, 0.4851, 0.6887], ["Sc", 0.4049, 0.0691, 0.7751], ["Nd", 0.9638, 0.482, 0.8684], ["O", 0.6021, 0.8307, 0.8272], ["Sc", 0.9898, 0.4723, 0.7273], ["O", 0.633, 0.4868, 0.9179], ["Sc", 0.2733, 0.1652, 0.7154], ["Sc", 0.1958, 0.1586, 0.8228], ["O", 0.9561, 0.6831, 0.9036], ["O", 0.3294, 0.2974, 0.9122], ["O", 0.6451, 0.5353, 0.8538], ["Sc", 0.2104, 0.8035, 0.721], ["Sc", 0.5136, 0.8442, 0.663], ["O", 0.4947, 0.9924, 0.6372], ["Sc", 0.1696, 0.8096, 0.8167], ["Nd", 0.8464, 0.4224, 0.6665], ["N", 0.1697, 0.8397, 0.9608], ["Sc", 0.3395, 0.9983, 0.6664], ["O", 0.9864, 0.4877, 0.9618], ["Sc", 0.1454, 0.4778, 0.9364], ["Nd", 0.4011, 0.7326, 0.8721], ["O", 0.0436, 0.1116, 0.7329], ["Sc", 0.5682, 0.3546, 0.8278], ["Sc", 0.3399, 0.8342, 0.9424], ["O", 0.3937, 0.2291, 0.7991], ["O", 0.5063, 0.0054, 0.9635], ["Sc", 0.1494, 0.1801, 0.9384], ["O", 0.9847, 0.6765, 0.8394], ["O", 0.8396, 0.8177, 0.6931], ["O", 0.184, 0.9765, 0.8477], ["O", 0.8363, 0.6626, 0.6392], ["O", 0.1612, 0.3354, 0.9661], ["O", 0.5117, 0.6417, 0.8995], ["Sc", 0.6749, 0.6657, 0.6681], ["O", 0.2406, 0.9861, 0.7478], ["O", 0.0156, 0.6485, 0.7052], ["Sc", 0.9947, 0.8313, 0.87], ["O", 0.4855, 0.1726, 0.9078], ["O", 0.0629, 0.7273, 0.7799], ["O", 0.8416, 0.1886, 0.6393], ["O", 0.6087, 0.5066, 0.7989], ["Sc", 0.3014, 0.119, 0.8858], ["Sc", 0.0108, 0.8429, 0.9386], ["N", 0.3848, 0.8668, 0.6954], ["N", 0.4665, 0.1766, 0.6969], ["O", 0.3466, 0.1587, 0.6366], ["O", 0.8198, 0.7558, 0.7894], ["O", 0.768, 0.3746, 0.8166], ["O", 0.5941, 0.1983, 0.7572], ["O", 0.389, 0.954, 0.8108], ["O", 0.6608, 0.8348, 0.963], ["O", 0.7729, 0.08, 0.8726], ["O", 0.4315, 0.3529, 0.7396], ["Nd", 0.977, 0.8739, 0.7494], ["O", 0.6696, 0.3306, 0.9631], ["Sc", 0.6283, 0.3688, 0.7262], ["Sc", 0.7818, 0.2806, 0.7792], ["Sc", 0.0041, 0.8402, 0.6648], ["O", 0.489, 0.6547, 0.6844], ["O", 0.3509, 0.6855, 0.6362], ["O", 0.0418, 0.5055, 0.6361], ["Sc", 0.4767, 0.3254, 0.6645], ["Nd", 0.6635, 0.1197, 0.9163], ["Nd", 0.2397, 0.4745, 0.6658], ["O", 0.4252, 0.624, 0.7771], ["O", 0.8175, 0.1159, 0.7921], ["O", 0.8184, 0.3663, 0.9043]]}, "structure_after_r2scan": {"lattice_angstrom": [[9.228, 5.328, 0.0], [-9.228, 5.328, 0.0], [0.0, 0.0, 45.563]], "sites_fractional": [["Si", 0.0128, 0.5033, 0.6016], ["Si", 0.1676, 0.8352, 0.6021], ["Si", 0.9982, 0.0005, 0.6057], ["Si", 0.1669, 0.3307, 0.593], ["Si", 0.3373, 0.6738, 0.6013], ["Si", 0.3379, 0.1648, 0.6012], ["Si", 0.5026, 0.4996, 0.6019], ["Si", 0.6704, 0.8332, 0.6025], ["Si", 0.5013, 0.9998, 0.6015], ["Si", 0.6647, 0.3318, 0.6015], ["Si", 0.8363, 0.6656, 0.6029], ["Si", 0.8332, 0.1675, 0.6042], ["C", 0.1711, 0.671, 0.5873], ["C", 0.3347, 0.9989, 0.5872], ["C", 0.1683, 0.164, 0.5885], ["C", 0.3347, 0.5016, 0.5884], ["C", 0.5049, 0.835, 0.5875], ["C", 0.5003, 0.3341, 0.5872], ["C", 0.6691, 0.6658, 0.5884], ["C", 0.8347, 0.0022, 0.5892], ["C", 0.668, 0.167, 0.5884], ["C", 0.8384, 0.4991, 0.5892], ["C", 0.0001, 0.8344, 0.5888], ["C", 0.9999, 0.3312, 0.5872], ["Si", 0.1673, 0.6683, 0.5463], ["Si", 0.3338, 0.9995, 0.5463], ["Si", 0.1663, 0.1649, 0.5459], ["Si", 0.3339, 0.5008, 0.5455], ["Si", 0.5011, 0.8343, 0.5464], ["Si", 0.5005, 0.3334, 0.5462], ["Si", 0.6678, 0.6666, 0.5468], ["Si", 0.8331, 0.0, 0.5474], ["Si", 0.6667, 0.166, 0.5468], ["Si", 0.8346, 0.5004, 0.5471], ["Si", 0.9992, 0.8333, 0.5472], ["Si", 0.9986, 0.3322, 0.5455], ["C", 0.1667, 0.5, 0.5325], ["C", 0.3333, 0.8333, 0.5325], ["C", 0.1667, 1.0, 0.5325], ["C", 0.3333, 0.3333, 0.5325], ["C", 0.5, 0.6667, 0.5325], ["C", 0.5, 0.1667, 0.5325], ["C", 0.6667, 0.5, 0.5325], ["C", 0.8333, 0.8333, 0.5325], ["C", 0.6667, 1.0, 0.5325], ["C", 0.8333, 0.3333, 0.5325], ["C", 0.0, 0.6667, 0.5325], ["C", 0.0, 0.1667, 0.5325], ["Si", 0.1667, 0.5, 0.4909], ["Si", 0.3333, 0.8333, 0.4909], ["Si", 0.1667, 1.0, 0.4909], ["Si", 0.3333, 0.3333, 0.4909], ["Si", 0.5, 0.6667, 0.4909], ["Si", 0.5, 0.1667, 0.4909], ["Si", 0.6667, 0.5, 0.4909], ["Si", 0.8333, 0.8333, 0.4909], ["Si", 0.6667, 1.0, 0.4909], ["Si", 0.8333, 0.3333, 0.4909], ["Si", 0.0, 0.6667, 0.4909], ["Si", 0.0, 0.1667, 0.4909], ["C", 0.1667, 0.6667, 0.4771], ["C", 0.3333, 0.0, 0.4771], ["C", 0.1667, 0.1667, 0.4771], ["C", 0.3333, 0.5, 0.4771], ["C", 0.5, 0.8333, 0.4771], ["C", 0.5, 0.3333, 0.4771], ["C", 0.6667, 0.6667, 0.4771], ["C", 0.8333, 0.0, 0.4771], ["C", 0.6667, 0.1667, 0.4771], ["C", 0.8333, 0.5, 0.4771], ["C", 0.0, 0.8333, 0.4771], ["C", 0.0, 0.3333, 0.4771], ["Si", 0.1667, 0.6667, 0.4357], ["Si", 0.3333, 0.0, 0.4357], ["Si", 0.1667, 0.1667, 0.4357], ["Si", 0.3333, 0.5, 0.4357], ["Si", 0.5, 0.8333, 0.4357], ["Si", 0.5, 0.3333, 0.4357], ["Si", 0.6667, 0.6667, 0.4357], ["Si", 0.8333, 0.0, 0.4357], ["Si", 0.6667, 0.1667, 0.4357], ["Si", 0.8333, 0.5, 0.4357], ["Si", 0.0, 0.8333, 0.4357], ["Si", 0.0, 0.3333, 0.4357], ["C", 1.0, 0.5, 0.422], ["C", 0.1667, 0.8333, 0.422], ["C", 0.0, 0.0, 0.422], ["C", 0.1667, 0.3333, 0.422], ["C", 0.3333, 0.6667, 0.422], ["C", 0.3333, 0.1667, 0.422], ["C", 0.5, 0.5, 0.422], ["C", 0.6667, 0.8333, 0.422], ["C", 0.5, 1.0, 0.422], ["C", 0.6667, 0.3333, 0.422], ["C", 0.8333, 0.6667, 0.422], ["C", 0.8333, 0.1667, 0.422], ["Si", 1.0, 0.5, 0.3804], ["Si", 0.1667, 0.8333, 0.3804], ["Si", 0.0, 0.0, 0.3804], ["Si", 0.1667, 0.3333, 0.3804], ["Si", 0.3333, 0.6667, 0.3804], ["Si", 0.3333, 0.1667, 0.3804], ["Si", 0.5, 0.5, 0.3804], ["Si", 0.6667, 0.8333, 0.3804], ["Si", 0.5, 1.0, 0.3804], ["Si", 0.6667, 0.3333, 0.3804], ["Si", 0.8333, 0.6667, 0.3804], ["Si", 0.8333, 0.1667, 0.3804], ["C", 0.1667, 0.6667, 0.3666], ["C", 0.3333, 0.0, 0.3666], ["C", 0.1667, 0.1667, 0.3666], ["C", 0.3333, 0.5, 0.3666], ["C", 0.5, 0.8333, 0.3666], ["C", 0.5, 0.3333, 0.3666], ["C", 0.6667, 0.6667, 0.3666], ["C", 0.8333, 0.0, 0.3666], ["C", 0.6667, 0.1667, 0.3666], ["C", 0.8333, 0.5, 0.3666], ["C", 0.0, 0.8333, 0.3666], ["C", 0.0, 0.3333, 0.3666], ["H", 0.1667, 0.6667, 0.3431], ["H", 0.3333, 0.0, 0.3431], ["H", 0.1667, 0.1667, 0.3431], ["H", 0.3333, 0.5, 0.3431], ["H", 0.5, 0.8333, 0.3431], ["H", 0.5, 0.3333, 0.3431], ["H", 0.6667, 0.6667, 0.3431], ["H", 0.8333, 0.0, 0.3431], ["H", 0.6667, 0.1667, 0.3431], ["H", 0.8333, 0.5, 0.3431], ["H", 0.0, 0.8333, 0.3431], ["H", 0.0, 0.3333, 0.3431], ["Si", 0.9967, 0.5018, 0.9983], ["Si", 0.1646, 0.8324, 0.9975], ["Si", 0.0002, 0.9998, 0.0001], ["Si", 0.1677, 0.3342, 0.0016], ["Si", 0.3275, 0.6611, 0.997], ["Si", 0.3277, 0.1638, 0.0009], ["Si", 0.496, 0.4971, 0.001], ["Si", 0.6604, 0.8317, 0.9984], ["Si", 0.4983, 0.9982, 0.9988], ["Si", 0.6668, 0.3347, 0.9993], ["Si", 0.829, 0.6698, 0.9973], ["Si", 0.8332, 0.1667, 0.0078], ["C", 0.1634, 0.6648, 0.0127], ["C", 0.3326, 0.9992, 0.0131], ["C", 0.1634, 0.166, 0.0148], ["C", 0.332, 0.4999, 0.0143], ["C", 0.4957, 0.8316, 0.0127], ["C", 0.4988, 0.3305, 0.0138], ["C", 0.6634, 0.667, 0.0133], ["C", 0.8308, 0.998, 0.0132], ["C", 0.6652, 0.1666, 0.0131], ["C", 0.8313, 0.5017, 0.0125], ["C", 0.9979, 0.8328, 0.0131], ["C", 0.9991, 0.3356, 0.0138], ["Si", 0.166, 0.6667, 0.0542], ["Si", 0.3326, 0.9988, 0.0546], ["Si", 0.1666, 0.1662, 0.0556], ["Si", 0.3336, 0.5008, 0.0552], ["Si", 0.4979, 0.8317, 0.0543], ["Si", 0.5001, 0.3331, 0.0551], ["Si", 0.666, 0.6667, 0.0547], ["Si", 0.8327, 0.9986, 0.0558], ["Si", 0.6655, 0.1665, 0.0559], ["Si", 0.8333, 0.5015, 0.0544], ["Si", 1.0, 0.8327, 0.0545], ["Si", 0.0005, 0.3347, 0.056], ["C", 0.1667, 0.5, 0.069], ["C", 0.3333, 0.8333, 0.069], ["C", 0.1667, 1.0, 0.069], ["C", 0.3333, 0.3333, 0.069], ["C", 0.5, 0.6667, 0.069], ["C", 0.5, 0.1667, 0.069], ["C", 0.6667, 0.5, 0.069], ["C", 0.8333, 0.8333, 0.069], ["C", 0.6667, 1.0, 0.069], ["C", 0.8333, 0.3333, 0.069], ["C", 0.0, 0.6667, 0.069], ["C", 0.0, 0.1667, 0.069], ["Si", 0.1667, 0.5, 0.1105], ["Si", 0.3333, 0.8333, 0.1105], ["Si", 0.1667, 1.0, 0.1105], ["Si", 0.3333, 0.3333, 0.1105], ["Si", 0.5, 0.6667, 0.1105], ["Si", 0.5, 0.1667, 0.1105], ["Si", 0.6667, 0.5, 0.1105], ["Si", 0.8333, 0.8333, 0.1105], ["Si", 0.6667, 1.0, 0.1105], ["Si", 0.8333, 0.3333, 0.1105], ["Si", 0.0, 0.6667, 0.1105], ["Si", 0.0, 0.1667, 0.1105], ["C", 0.1667, 0.6667, 0.1244], ["C", 0.3333, 0.0, 0.1244], ["C", 0.1667, 0.1667, 0.1244], ["C", 0.3333, 0.5, 0.1244], ["C", 0.5, 0.8333, 0.1244], ["C", 0.5, 0.3333, 0.1244], ["C", 0.6667, 0.6667, 0.1244], ["C", 0.8333, 0.0, 0.1244], ["C", 0.6667, 0.1667, 0.1244], ["C", 0.8333, 0.5, 0.1244], ["C", 0.0, 0.8333, 0.1244], ["C", 0.0, 0.3333, 0.1244], ["Si", 0.1667, 0.6667, 0.1658], ["Si", 0.3333, 0.0, 0.1658], ["Si", 0.1667, 0.1667, 0.1658], ["Si", 0.3333, 0.5, 0.1658], ["Si", 0.5, 0.8333, 0.1658], ["Si", 0.5, 0.3333, 0.1658], ["Si", 0.6667, 0.6667, 0.1658], ["Si", 0.8333, 0.0, 0.1658], ["Si", 0.6667, 0.1667, 0.1658], ["Si", 0.8333, 0.5, 0.1658], ["Si", 0.0, 0.8333, 0.1658], ["Si", 0.0, 0.3333, 0.1658], ["C", 1.0, 0.5, 0.1795], ["C", 0.1667, 0.8333, 0.1795], ["C", 0.0, 0.0, 0.1795], ["C", 0.1667, 0.3333, 0.1795], ["C", 0.3333, 0.6667, 0.1795], ["C", 0.3333, 0.1667, 0.1795], ["C", 0.5, 0.5, 0.1795], ["C", 0.6667, 0.8333, 0.1795], ["C", 0.5, 1.0, 0.1795], ["C", 0.6667, 0.3333, 0.1795], ["C", 0.8333, 0.6667, 0.1795], ["C", 0.8333, 0.1667, 0.1795], ["Si", 1.0, 0.5, 0.221], ["Si", 0.1667, 0.8333, 0.221], ["Si", 0.0, 0.0, 0.221], ["Si", 0.1667, 0.3333, 0.221], ["Si", 0.3333, 0.6667, 0.221], ["Si", 0.3333, 0.1667, 0.221], ["Si", 0.5, 0.5, 0.221], ["Si", 0.6667, 0.8333, 0.221], ["Si", 0.5, 1.0, 0.221], ["Si", 0.6667, 0.3333, 0.221], ["Si", 0.8333, 0.6667, 0.221], ["Si", 0.8333, 0.1667, 0.221], ["C", 0.1667, 0.6667, 0.2349], ["C", 0.3333, 0.0, 0.2349], ["C", 0.1667, 0.1667, 0.2349], ["C", 0.3333, 0.5, 0.2349], ["C", 0.5, 0.8333, 0.2349], ["C", 0.5, 0.3333, 0.2349], ["C", 0.6667, 0.6667, 0.2349], ["C", 0.8333, 0.0, 0.2349], ["C", 0.6667, 0.1667, 0.2349], ["C", 0.8333, 0.5, 0.2349], ["C", 0.0, 0.8333, 0.2349], ["C", 0.0, 0.3333, 0.2349], ["H", 0.1667, 0.6667, 0.2584], ["H", 0.3333, 0.0, 0.2584], ["H", 0.1667, 0.1667, 0.2584], ["H", 0.3333, 0.5, 0.2584], ["H", 0.5, 0.8333, 0.2584], ["H", 0.5, 0.3333, 0.2584], ["H", 0.6667, 0.6667, 0.2584], ["H", 0.8333, 0.0, 0.2584], ["H", 0.6667, 0.1667, 0.2584], ["H", 0.8333, 0.5, 0.2584], ["H", 0.0, 0.8333, 0.2584], ["H", 0.0, 0.3333, 0.2584], ["O", 0.766, 0.2928, 0.7108], ["O", 0.3145, 0.17, 0.9652], ["Sc", 0.4949, 0.4579, 0.8855], ["O", 0.6653, 0.9673, 0.698], ["Sc", 0.4842, 0.304, 0.9404], ["N", 0.8212, 0.6747, 0.9597], ["Sc", 0.5727, 0.0753, 0.7163], ["Sc", 0.0189, 0.1896, 0.7717], ["Sc", 0.4568, 0.8246, 0.7973], ["N", 0.9997, 0.0066, 0.6425], ["O", 0.4379, 0.9002, 0.9015], ["Nd", 0.9041, 0.087, 0.6807], ["O", 0.9963, 0.3747, 0.767], ["O", 0.6672, 0.824, 0.6386], ["N", 0.0762, 0.0069, 0.9033], ["Sc", 0.8077, 0.0286, 0.8334], ["Sc", 0.1986, 0.5341, 0.7814], ["O", 0.8122, 0.4749, 0.756], ["O", 0.2094, 0.3478, 0.7917], ["Sc", 0.6897, 0.7046, 0.8239], ["O", 0.3794, 0.2814, 0.8551], ["Sc", 0.9712, 0.1197, 0.8855], ["O", 0.8443, 0.8696, 0.8496], ["O", 0.2517, 0.6715, 0.8177], ["O", 0.0034, 0.0056, 0.9642], ["O", 0.1764, 0.5768, 0.8944], ["Sc", 0.616, 0.6557, 0.94], ["O", 0.0326, 0.3724, 0.6932], ["O", 0.0307, 0.175, 0.8445], ["O", 0.4826, 0.9214, 0.7575], ["Sc", 0.8228, 0.5073, 0.9348], ["Sc", 0.4167, 0.4181, 0.7775], ["O", 0.2143, 0.6185, 0.7396], ["N", 0.3148, 0.6489, 0.9596], ["Sc", 0.8523, 0.5911, 0.7925], ["O", 0.1645, 0.9526, 0.6935], ["O", 0.038, 0.2636, 0.9162], ["O", 0.6502, 0.3319, 0.637], ["O", 0.4967, 0.498, 0.6378], ["Nd", 0.4717, 0.7377, 0.7294], ["O", 0.1682, 0.8418, 0.6379], ["O", 0.0618, 0.045, 0.7908], ["O", 0.4927, 0.4857, 0.9652], ["O", 0.2861, 0.2995, 0.6823], ["O", 0.6579, 0.4855, 0.6886], ["Sc", 0.4033, 0.0723, 0.7742], ["Nd", 0.9612, 0.5019, 0.8701], ["O", 0.5914, 0.8283, 0.8284], ["Sc", 0.9868, 0.4667, 0.7267], ["O", 0.6318, 0.4869, 0.9175], ["Sc", 0.2721, 0.1654, 0.7146], ["Sc", 0.1945, 0.162, 0.8227], ["O", 0.9528, 0.6803, 0.9026], ["O", 0.3272, 0.2964, 0.9122], ["O", 0.6395, 0.538, 0.8529], ["Sc", 0.2018, 0.8015, 0.7199], ["Sc", 0.5125, 0.8422, 0.6633], ["O", 0.4935, 0.9897, 0.6374], ["Sc", 0.1655, 0.8121, 0.8161], ["Nd", 0.8497, 0.4247, 0.6665], ["N", 0.1689, 0.8373, 0.9602], ["Sc", 0.3375, 0.9965, 0.6657], ["O", 0.9853, 0.4851, 0.9619], ["Sc", 0.1446, 0.4772, 0.9364], ["Nd", 0.3971, 0.7284, 0.8715], ["O", 0.0381, 0.1128, 0.7323], ["Sc", 0.5672, 0.357, 0.8275], ["Sc", 0.34, 0.8337, 0.9414], ["O", 0.3929, 0.2312, 0.799], ["O", 0.5081, 0.0042, 0.9627], ["Sc", 0.1484, 0.179, 0.9389], ["O", 0.9773, 0.6807, 0.838], ["O", 0.8407, 0.8214, 0.693], ["O", 0.1806, 0.9775, 0.8474], ["O", 0.8357, 0.6614, 0.6395], ["O", 0.1615, 0.3364, 0.9661], ["O", 0.5061, 0.6393, 0.8994], ["Sc", 0.6742, 0.666, 0.6689], ["O", 0.238, 0.9865, 0.7471], ["O", 0.0104, 0.6384, 0.7032], ["Sc", 0.9898, 0.8354, 0.8691], ["O", 0.4821, 0.1736, 0.9068], ["O", 0.0598, 0.7318, 0.7789], ["O", 0.8411, 0.188, 0.6398], ["O", 0.6081, 0.5082, 0.7982], ["Sc", 0.2975, 0.1192, 0.8852], ["Sc", 0.0082, 0.8402, 0.9385], ["N", 0.3804, 0.8638, 0.6956], ["N", 0.465, 0.176, 0.6967], ["O", 0.3473, 0.1588, 0.6366], ["O", 0.814, 0.7587, 0.7874], ["O", 0.7675, 0.3785, 0.817], ["O", 0.5962, 0.1995, 0.7568], ["O", 0.383, 0.9555, 0.8099], ["O", 0.6625, 0.8339, 0.9628], ["O", 0.7677, 0.0746, 0.8747], ["O", 0.4291, 0.3465, 0.7397], ["Nd", 0.9811, 0.8828, 0.7502], ["O", 0.667, 0.3283, 0.9629], ["Sc", 0.6293, 0.3697, 0.726], ["Sc", 0.7816, 0.2829, 0.7798], ["Sc", 0.0022, 0.8422, 0.6642], ["O", 0.4844, 0.6511, 0.6853], ["O", 0.3491, 0.6803, 0.6367], ["O", 0.0432, 0.4987, 0.6363], ["Sc", 0.4795, 0.3264, 0.6641], ["Nd", 0.6549, 0.1181, 0.9152], ["Nd", 0.2437, 0.4786, 0.6677], ["O", 0.4227, 0.6262, 0.7767], ["O", 0.8167, 0.1175, 0.7932], ["O", 0.8125, 0.3619, 0.9046]]}, "definitions": "The barrier for holes is the channel's valence edge less the insulator's, and that for electrons is the insulator's conduction edge less the channel's. By our own rule, the glass's valence edge passes over one filled level for every 20 anions, which in oxides usually puts it 0.2 to 0.7 eV under the highest, and with nitrogen can put it further. Its conduction edge passes over up to as many empty levels that are spread over fewer than ten atoms.", "run_times": ["r²SCAN and HSE06 on the channel's crystal in our DFT code (8 atoms): 8 s on 16 vCPUs (Intel Xeon).", "melt, quench and vibrations of the glass with PET-MAD, 6 runs (107 atoms): 1,344 to 2,649 s each on 4 vCPUs (AMD EPYC, Intel Xeon).", "r²SCAN relaxation of the glass in our DFT code, 6 runs (107 atoms): 160 to 1,058 s each on 16 vCPUs (AMD EPYC, Intel Xeon).", "levels of the glass in our DFT code, once with HSE06 and twice with dielectric-dependent PBE0, 6 runs (107 atoms): 272 to 706 s each on 16 vCPUs (AMD EPYC, Intel Xeon).", "melt and quench of the insulator on the channel with PET-MAD, 10 runs (279 atoms): 768 to 2,705 s each on 16 vCPUs (AMD EPYC, Intel Xeon).", "r²SCAN relaxation of the stack in our DFT code, 10 runs (375 atoms): 224 to 622 s each on 16 vCPUs (AMD EPYC, Intel Xeon)."]}